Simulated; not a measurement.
{"formula": "MgCoB4", "space_group": "Pbam", "property": "electric field gradients and quadrupole couplings", "method": {"name": "r²SCAN", "program": "dft", "known_error": "In our tests on 74 crystals, 83 quadrupole couplings of various elements lay typically 10% from the measured ones, and within 25% four times in five, though small ones can be far off."}, "notes": ["The gradients are for atoms at rest. Vzz is the tensor's principal value of largest size. A coupling is the size of eQVzz/h, for the isotope's tabulated quadrupole moment Q (Stone, IAEA, INDC(NDS)-0833, 2021). A site's number counts its element's sites in the structure's order."], "caution": "Some of these results are doubtful; see the notes after them.", "values": {"sites": {"Mg": {"Vzz_1e21_V_per_m2": -0.42, "asymmetry": 0.09, "isotope": "25Mg", "quadrupole_coupling_size_MHz": 2.02, "highest_NQR_line_MHz": 0.604}, "Co": {"Vzz_1e21_V_per_m2": 8.06, "asymmetry": 0.25, "isotope": "59Co", "quadrupole_coupling_size_MHz": 81.8, "highest_NQR_line_MHz": 17.4}, "B1": {"Vzz_1e21_V_per_m2": 1.16, "asymmetry": 0.87, "Vzz_axis": "along c", "isotope": "11B", "quadrupole_coupling_size_MHz": 1.14, "highest_NQR_line_MHz": 0.638}, "B2": {"Vzz_1e21_V_per_m2": 1.13, "asymmetry": 0.18, "Vzz_axis": "along c", "isotope": "11B", "quadrupole_coupling_size_MHz": 1.11, "highest_NQR_line_MHz": 0.559}, "B3": {"Vzz_1e21_V_per_m2": 1.26, "asymmetry": 0.84, "Vzz_axis": "along c", "isotope": "11B", "quadrupole_coupling_size_MHz": 1.24, "highest_NQR_line_MHz": 0.688}, "B4": {"Vzz_1e21_V_per_m2": -0.94, "asymmetry": 0.42, "Vzz_axis": "towards a neighbouring B", "isotope": "11B", "quadrupole_coupling_size_MHz": 0.922, "highest_NQR_line_MHz": 0.474}}}, "structure": {"cell": {"a": 5.784, "b": 11.13, "c": 3.13}, "sites": [["Mg", "4g", 0.128, 0.1505, 0], ["Co", "4g", 0.1388, 0.4101, 0], ["B", "4h", 0.0203, 0.6938, 0.5], ["B", "4h", 0.1133, 0.5486, 0.5], ["B", "4h", 0.136, 0.9703, 0.5], ["B", "4h", 0.2089, 0.8153, 0.5]], "relaxed_in": "r²SCAN", "starting_structure": "a calculated one from the Open Quantum Materials Database"}, "ground_state": {"method": "r²SCAN", "program": "dft", "energy_above_hull_meV_per_atom": 0, "magnetic_order": "none"}, "notes_on_the_results": {"notes": ["By Löwdin's projections, B1's p orbital along the axis of Vzz holds 0.89 electrons, and the two across it 0.95 each on average; B2's p orbital along the axis of Vzz holds 0.92 electrons, and the two across it 0.94 each on average; B3's p orbital along the axis of Vzz holds 0.89 electrons, and the two across it 0.95 each on average. These counts move charge from anions to cations, so they compare only between sites with like neighbours, and to about 0.03 electron. In our tests an imbalance of under 0.2 electron followed the gradient poorly.", "At Mg and Co, a coarser mesh of k-points may change the gradient by up to a quarter, or by 0.04 × 10²¹ V/m² where it is small.", "Where the asymmetry is near 1, Vzz's sign and axis say little."]}, "run_times": {"this_property": ["r²SCAN single point with electric field gradients, 2 runs (24 atoms): 12 s (432 k-points) and 18 s (896 k-points) on 16 vCPUs (AMD EPYC).", "r²SCAN single point (24 atoms, 432 k-points): 13 s on 16 vCPUs (AMD EPYC).", "Together these used 11 vCPU-minutes."]}}